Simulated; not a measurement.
{"formula": "Y5ScN6", "space_group": "C2/m", "property": "point defect", "of": {"defect": "interstitial H"}, "method": {"name": "DD-RSH-CAM supercell at one k-point, with the atoms held where r²SCAN left them after a search in PBEsol, and corrected for its size", "program": "VASP 6.6.1, with our DFT code for the band gap and the permittivities, and pydefect 0.10.1 for the correction", "known_error": "Hydrogen's levels were 0.13 eV from measured ones on average in eight semiconductors."}, "notes": ["Charges from +1 to −1 were calculated, in a supercell of 60 atoms whose images lie 9.7 Å apart. There, at one mean-value k-point, away from Γ, VASP relaxed eleven defect structures with PBEsol, and then, with r²SCAN, the best at each charge that the defect held. A relaxation stops, often at its first step in the second functional, once it is predicted to gain under 4 meV more in the first or 8 meV in the second, and that gain is counted. One that runs out of steps may have up to 50 meV left. The size correction (after Kumagai and Oba) uses a static permittivity of 94 to 135 by axis.", "Only its likeliest places were calculated, so a lower one may have been missed. Only the nearest neighbours are listed, so longer bonds may be left out.", "A shallow level's depth isn't the hybrid's own, since the model takes its mass and permittivity from the study in r²SCAN."], "caution": "Some of these results are doubtful; see the notes after them.", "values": {"host_band_gap_eV": 1.07, "stable_charges": [1, 0], "transition_levels": [{"charges": "+1/0", "above_valence_band_eV": 1.07, "below_conduction_band_eV": 0.0, "kind": "shallow donor"}]}, "structure": {"cell": {"a": 5.923, "b": 10.26, "c": 5.92, "beta": 109.47}, "sites": [["Y", "2a", 0, 0, 0], ["Y", "4g", 0, 0.335, 0], ["Y", "4h", 0, 0.1669, 0.5], ["Sc", "2d", 0, 0.5, 0.5], ["N", "4i", 0.2568, 0, 0.7452], ["N", "8j", 0.2443, 0.3375, 0.7455]], "relaxed_in": "r²SCAN", "starting_structure": "a calculated one from the Alexandria database"}, "ground_state": {"method": "r²SCAN", "program": "our DFT code", "energy_above_hull_meV_per_atom": 35, "magnetic_order": "none"}, "notes_on_the_results": {"notes": ["VASP then ran DD-RSH-CAM on two of the defect's structures and on the perfect cell, with the atoms held. Those are the states that were stable in r²SCAN or might become so, and the hybrid hasn't tested any other charge. The valence-band top is the perfect cell's highest level, moved by r²SCAN's step from its k-point to the true top, and the gap of 1.1 eV is DD-RSH-CAM's by our DFT code. DD-RSH-CAM's share of exact exchange falls from 100% at short range to 10% at long range, which is the inverse of the crystal's electronic permittivity, and is half way between at 0.3 Å.", "As the Fermi level rises through the gap, the defect's charge goes from +1 to 0. (+1/0) is shallow: no deeper state of its electron was found, and a hydrogen-like model with a calculated band mass of 0.23 free-electron masses binds it by under 0.01 eV. No negative state was found to be stable in the gap.", "Counting from the valence-band top, the study from r²SCAN's energies, in HSE06's gap of 1.1 eV, has (+1/0) shallow, under 0.01 eV from the conduction-band bottom by a hydrogen-like model.", "At a charge of +1, it has 1 N at 1.02 Å.", "In DD-RSH-CAM some of the charge is in a band at a charge of 0, so that state is left out.", "These further numbers aren't settled. A state at a charge of 0 isn't counted, since some of the charge is in a band. If it is counted, then by DD-RSH-CAM's own states, at +1 and 0, (+1/0) lies 0.39 eV inside the conduction band. The energy of so spread an electron depends on the cell. At its one k-point, the perfect crystal's lowest empty level lies 0.66 eV above the conduction-band bottom, and the electron gains up to 0.20 eV by exchange with itself.", "The remaining notes are on the crystal's structure and ground state.", "At its size, the gap in r²SCAN is typically 20 to 40% too narrow, by our tests, and can be under half the real one."]}, "run_times": {"this_property": ["Our DFT code, r²SCAN DFPT permittivity and Born charges with their ground state (12 atoms, 135 k-points, 525-point k-mesh for the density and further k-points of its own for the field's response): 82 s on 16 vCPUs (AMD EPYC).", "Our DFT code, RPA@r²SCAN dielectric matrix at one q-point with its ground state (12 atoms, 3 k-points, 707 empty bands, 150 eV screening cutoff): 7 s on 16 vCPUs (AMD EPYC).", "Our DFT code, DD-RSH-CAM single point (12 atoms, 100 k-points): 71 s on 16 vCPUs (AMD EPYC).", "Our DFT code, DD-RSH-CAM's screened stand-in single point with band energies (12 atoms, 100 k-points, bands at 5 k-points): 1.9 min on 16 vCPUs (AMD EPYC).", "Our DFT code, r²SCAN single point (12 atoms, 4×4×4 k-mesh): 7 s on 4 vCPUs (AMD EPYC).", "Our DFT code, HSE06 single point with band energies (12 atoms, 100 k-points, bands at 5 k-points): 63 s on 16 vCPUs (AMD EPYC).", "Our DFT code, r²SCAN single point with band energies (12 atoms, 5×5×5 k-mesh, bands at 4 k-points): 13 s on 4 vCPUs (AMD EPYC).", "Our DFT code, r²SCAN DFPT Γ-point phonons, permittivity and Born charges with their ground state (12 atoms, 135 k-points, 525-point k-mesh for the density and further k-points of its own for the field's response): 1.7 min on 16 vCPUs (AMD EPYC).", "pydefect, finite-size charge corrections, 12 runs: 2 s each on 4 vCPUs (Intel Xeon), summing to 24 s.", "Its runs, timed or not, include those on the perfect crystal, and the semilocal search for the defect's structures."]}}